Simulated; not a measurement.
{"series": "Capture at the levels of Mn_Al in rhombohedral LaAlO₃", "what_changes": "the charge", "about": "These values are gathered from the members' own records, and the series may have further members that aren't given here. A pair of members is compared in the methods that have both. The methods disagree on it if two put it in opposite orders, each by more than any stated margin, and it's otherwise too close to tell if one is within that margin. Signs are counted likewise. A percentage is null where the mean size is within the margin. Agreement between methods doesn't show that they're right.", "quantities": [{"quantity": "the level above the valence band, in eV", "methods_and_checks": ["DFT, in supercells of 120 to 224 sites, with the screened hybrid HSE06, r²SCAN with 1/ε∞ of exact exchange (DD-r²SCAN), the middle-range hybrid HISS and plain r²SCAN. Each has its own band edges and its own curves, along the line between the two charges' minima. A small v is a vacancy. HSE06's levels passed their lab check, missing 55 measured ones, mostly in Si, Ge and GaN, by 0.13 eV on average (10% of the gap), while HISS's and r²SCAN's failed it. HSE06's differences within a host missed by 0.14 eV, nearly their own mean size, its only three in oxides were about 0.4 eV too shallow, and no gate oxide or silicon nitride was checked."], "members": [{"member": "(+1/0)", "note": "Its own record has further notes.", "HSE06": 2.54, "DD-r²SCAN": 2.88, "HISS": 2.73, "r²SCAN": 2.41}, {"member": "(0/-1)", "HSE06": 3.53, "DD-r²SCAN": 3.89, "HISS": 3.94, "r²SCAN": 3.12}], "agreement": {"margin": 0.03, "all methods": {"on_each_member's_sign": {"agree": 2, "disagree": 0}, "on_each_pair's_order": {"disagree": 0}}, "DD-r²SCAN against HSE06": {"on_each_member's_sign": {"agree": 2, "disagree": 0}, "on_each_pair's_order": {"disagree": 0}, "mean_absolute_difference_as_percent_of_the_mean_size": 11.5, "mean_absolute_difference_in_changes_between_members_as_percent_of_their_mean_size": 2.0}, "HISS against HSE06": {"on_each_member's_sign": {"agree": 2, "disagree": 0}, "on_each_pair's_order": {"disagree": 0}, "mean_difference": 0.3, "mean_absolute_difference_as_percent_of_the_mean_size": 9.9, "mean_absolute_difference_in_changes_between_members_as_percent_of_their_mean_size": 22.2}, "r²SCAN against HSE06": {"on_each_member's_sign": {"agree": 2, "disagree": 0}, "on_each_pair's_order": {"disagree": 0}, "mean_difference": -0.27, "mean_absolute_difference_as_percent_of_the_mean_size": 8.9, "mean_absolute_difference_in_changes_between_members_as_percent_of_their_mean_size": 28.3}}}, {"quantity": "the mean of the two charges' relaxation energies, in eV", "methods_and_checks": ["DFT, in supercells of 120 to 224 sites, with the screened hybrid HSE06, r²SCAN with 1/ε∞ of exact exchange (DD-r²SCAN), the middle-range hybrid HISS and plain r²SCAN. Each has its own band edges and its own curves, along the line between the two charges' minima. A small v is a vacancy. These missed their lab check: 20 in HSE06, mostly in GaN, were too large by 0.17 eV on average (53% of their mean), as an offset and not a factor, though changes within a host were good to 28%."], "members": [{"member": "(+1/0)", "note": "Its own record has further notes.", "HSE06": 1.39, "DD-r²SCAN": 1.43, "HISS": 1.49, "r²SCAN": 1.26}, {"member": "(0/-1)", "HSE06": 1.46, "DD-r²SCAN": 1.5, "HISS": 1.58, "r²SCAN": 1.26}], "agreement": {"margin": 0.03, "all methods": {"on_each_member's_sign": {"agree": 2, "disagree": 0}, "on_each_pair's_order": {"agree": 0, "disagree": 0}}, "DD-r²SCAN against HSE06": {"on_each_member's_sign": {"agree": 2, "disagree": 0}, "on_each_pair's_order": {"disagree": 0}, "mean_difference": 0.04, "mean_absolute_difference_as_percent_of_the_mean_size": 2.8, "mean_absolute_difference_in_changes_between_members_as_percent_of_their_mean_size": 0.0}, "HISS against HSE06": {"on_each_member's_sign": {"agree": 2, "disagree": 0}, "on_each_pair's_order": {"disagree": 0}, "mean_difference": 0.11, "mean_absolute_difference_as_percent_of_the_mean_size": 7.7, "mean_absolute_difference_in_changes_between_members_as_percent_of_their_mean_size": 28.6}, "r²SCAN against HSE06": {"on_each_member's_sign": {"agree": 2, "disagree": 0}, "on_each_pair's_order": {"agree": 0, "disagree": 0}, "mean_difference": -0.165, "mean_absolute_difference_as_percent_of_the_mean_size": 11.6, "mean_absolute_difference_in_changes_between_members_as_percent_of_their_mean_size": 100.0}}}, {"quantity": "the classical barrier to capturing an electron, in eV, where the level is in the gap and the curves give one under 2.5", "methods_and_checks": ["DFT, in supercells of 120 to 224 sites, with the screened hybrid HSE06, r²SCAN with 1/ε∞ of exact exchange (DD-r²SCAN), the middle-range hybrid HISS and plain r²SCAN. Each has its own band edges and its own curves, along the line between the two charges' minima. A small v is a vacancy. These missed their lab check: half of 16 in HSE06 were 0.12 to 2.3 eV where the measured activation energy is under 0.09, so a high one doesn't show that the real capture is slow."], "members": [{"member": "(+1/0)", "note": "Its own record has further notes. HSE06's, DD-r²SCAN's, HISS's and r²SCAN's rest on an extended curve."}, {"member": "(0/-1)", "note": "HSE06's rests on an extended curve.", "HSE06": 0.03, "HISS": 0.05, "r²SCAN": 0.0}]}, {"quantity": "the classical barrier to capturing a hole, in eV, where the level is in the gap and the curves give one under 2.5", "methods_and_checks": ["DFT, in supercells of 120 to 224 sites, with the screened hybrid HSE06, r²SCAN with 1/ε∞ of exact exchange (DD-r²SCAN), the middle-range hybrid HISS and plain r²SCAN. Each has its own band edges and its own curves, along the line between the two charges' minima. A small v is a vacancy. These missed their lab check: half of 16 in HSE06 were 0.12 to 2.3 eV where the measured activation energy is under 0.09, so a high one doesn't show that the real capture is slow."], "members": [{"member": "(+1/0)", "note": "Its own record has further notes."}, {"member": "(0/-1)", "note": "HSE06's, DD-r²SCAN's, HISS's and r²SCAN's rest on an extended curve."}]}]}